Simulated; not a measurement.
{"formula": "Bi2CoO6", "space_group": "P321", "property": "phonon spectrum", "method": {"name": "harmonic phonons by finite displacements in r²SCAN+U", "program": "Our DFT code for the forces and phonopy 4.13 for the interpolation, with our own scripts for the force constants and sums", "known_error": "In our tests of r²SCAN, 11 of 136 crystals with a measured structure had an imaginary mode, and in 7 crystals whose lowest mode was at 20i to 73i cm⁻¹, VASP's lay within 9 cm⁻¹ of it."}, "notes": ["The force constants are from frozen waves at 4 distinct wavevectors, on a superlattice that is at least 9 Å across.", "The electrons are smeared by 0.15 eV, which weakens any anomaly that comes from the Fermi surface.", "The zone's boundary is listed only where a wave doubles the cell.", "In a metal an imaginary mode can depend on the functional: in our test on a compound without moments, one of about 70i cm⁻¹ in r²SCAN was a real 75 in PBEsol.", "The k-points can move a metal's low modes far: in our tests a denser mesh raised one by half in one metal, and made a large imaginary one real in another.", "The dispersion's lines are in the reciprocal axes of the conventional cell, and run from Γ up to the wave that doubles the primitive cell. A point with * is interpolated, which is least sure for the lowest branches, and can make a real mode imaginary. On a superlattice under 10 Å across, a low mode with * can be off by half or more, as one was in our test of HfVGe.", "A negative frequency is an imaginary one.", "The vibrations are calculated without spin–orbit coupling, which can shift them with such heavy atoms."], "caution": "Some of these results are doubtful; see the notes after them.", "values": {"has_imaginary_modes": true, "most_imaginary_frequency_cm-1": -281, "most_imaginary_at": "A", "highest_frequency_cm-1": 636, "optical_frequencies_at_gamma_cm-1": [-116, -116, 76, 81, 92, 92, 100, 109, 109, 115, 115, 116, 119, 142, 142, 147, 153, 153, 164, 164, 170, 176, 195, 195, 199, 199, 249, 249, 261, 261, 266, 278, 281, 290, 291, 291, 298, 298, 313, 313, 330, 331, 369, 369, 435, 442, 442, 465, 465, 466, 472, 472, 477, 490, 490, 493, 499, 499, 509, 511, 512, 512, 516, 516, 526, 537, 555, 562, 562, 569, 569, 578, 593, 593, 595, 605, 605, 631], "frequencies_at_zone_boundary_cm-1": {"A": [-281, 66, 66, 81, 81, 92, 99, 99, 103, 103, 109, 120, 123, 123, 133, 133, 143, 144, 152, 153, 153, 170, 175, 187, 187, 191, 195, 195, 208, 208, 236, 236, 239, 252, 252, 268, 272, 286, 297, 297, 318, 318, 323, 323, 336, 387, 414, 414, 442, 442, 457, 474, 474, 481, 486, 488, 488, 500, 500, 500, 500, 501, 504, 504, 511, 516, 520, 528, 528, 530, 530, 549, 567, 567, 574, 574, 591, 598, 601, 601, 635], "L": [-226, -106, 62, 69, 80, 85, 87, 87, 100, 101, 107, 113, 113, 122, 130, 134, 139, 147, 153, 159, 161, 168, 168, 178, 181, 187, 194, 200, 210, 215, 244, 246, 249, 255, 258, 258, 269, 270, 293, 307, 315, 321, 330, 333, 338, 408, 413, 424, 440, 443, 451, 459, 464, 470, 476, 490, 493, 497, 499, 501, 504, 505, 507, 508, 516, 517, 522, 523, 526, 538, 548, 550, 556, 566, 574, 575, 588, 593, 603, 604, 636], "M": [-84, 52, 60, 63, 75, 79, 90, 97, 98, 98, 99, 101, 108, 123, 126, 127, 131, 135, 135, 149, 150, 155, 158, 166, 186, 193, 199, 208, 217, 217, 255, 256, 258, 267, 278, 280, 285, 290, 294, 300, 301, 319, 326, 327, 331, 373, 406, 427, 439, 444, 447, 466, 470, 470, 471, 477, 477, 486, 488, 493, 495, 501, 507, 509, 514, 517, 520, 530, 536, 553, 559, 564, 574, 579, 586, 587, 591, 595, 606, 608, 628]}, "dispersion_cm-1": {"(ζ, 0, 0)": {"ζ = 0": [-116, -116, 0, 0, 0, 76, 81, 92, 92, 100, 109, 109, 115, 115, 116, 119, 142, 142, 147, 153, 153, 164, 164, 170, 176, 195, 195, 199, 199, 249, 249, 261, 261, 266, 278, 281, 289, 291, 291, 298, 298, 313, 313, 330, 331, 369, 369, 435, 442, 442, 465, 465, 466, 472, 472, 477, 490, 490, 493, 499, 499, 509, 511, 512, 512, 516, 516, 526, 537, 555, 562, 562, 569, 569, 578, 593, 593, 595, 605, 605, 631], "ζ = 1/4*": [-101, -48, 32, 35, 57, 75, 84, 90, 94, 98, 104, 106, 111, 118, 121, 124, 134, 142, 145, 149, 152, 160, 164, 166, 172, 193, 197, 200, 204, 247, 253, 255, 259, 267, 278, 281, 284, 292, 294, 299, 301, 316, 318, 330, 330, 371, 379, 434, 443, 443, 462, 466, 468, 469, 474, 475, 478, 488, 491, 497, 497, 505, 509, 510, 512, 517, 518, 528, 537, 554, 561, 564, 572, 574, 581, 591, 593, 596, 605, 606, 630], "ζ = 1/2": [-84, 52, 60, 63, 75, 79, 90, 97, 98, 98, 99, 101, 108, 123, 126, 127, 131, 135, 135, 149, 150, 155, 158, 166, 186, 193, 199, 208, 217, 217, 255, 256, 258, 267, 278, 280, 285, 290, 294, 300, 301, 319, 326, 327, 331, 373, 406, 427, 439, 444, 447, 466, 470, 470, 471, 477, 477, 486, 488, 493, 495, 501, 507, 509, 514, 517, 520, 530, 536, 553, 559, 564, 574, 579, 586, 587, 591, 595, 606, 608, 628]}, "(ζ, ζ, 0)": {"ζ = 0": [-116, -116, 0, 0, 0, 76, 81, 92, 92, 100, 109, 109, 115, 115, 116, 119, 142, 142, 147, 153, 153, 164, 164, 170, 176, 195, 195, 199, 199, 249, 249, 261, 261, 266, 278, 281, 289, 291, 291, 298, 298, 313, 313, 330, 331, 369, 369, 435, 442, 442, 465, 465, 466, 472, 472, 477, 490, 490, 493, 499, 499, 509, 511, 512, 512, 516, 516, 526, 537, 555, 562, 562, 569, 569, 578, 593, 593, 595, 605, 605, 631], "ζ = 1/3*": [55, 57, 63, 63, 74, 75, 75, 95, 95, 96, 107, 107, 114, 125, 127, 127, 133, 133, 140, 144, 144, 158, 158, 170, 185, 189, 189, 206, 213, 213, 254, 260, 260, 272, 272, 285, 285, 293, 293, 295, 299, 325, 325, 325, 331, 381, 414, 414, 432, 449, 449, 467, 467, 472, 474, 476, 476, 487, 487, 491, 494, 501, 507, 507, 514, 519, 519, 533, 533, 553, 562, 562, 577, 577, 586, 590, 592, 592, 607, 607, 628], "ζ = 1/2": [-84, 52, 60, 63, 75, 79, 90, 97, 98, 98, 99, 101, 108, 123, 126, 127, 131, 135, 135, 149, 150, 155, 158, 166, 186, 193, 199, 208, 217, 217, 255, 256, 258, 267, 278, 280, 285, 290, 294, 300, 301, 319, 326, 327, 331, 373, 406, 427, 439, 444, 447, 466, 470, 470, 471, 477, 477, 486, 488, 493, 495, 501, 507, 509, 514, 517, 520, 530, 536, 553, 559, 564, 574, 579, 586, 587, 591, 595, 606, 608, 628]}, "(0, 0, ζ)": {"ζ = 0": [-116, -116, 0, 0, 0, 76, 81, 92, 92, 100, 109, 109, 115, 115, 116, 119, 142, 142, 147, 153, 153, 164, 164, 170, 176, 195, 195, 199, 199, 249, 249, 261, 261, 266, 278, 281, 289, 291, 291, 298, 298, 313, 313, 330, 331, 369, 369, 435, 442, 442, 465, 465, 466, 472, 472, 477, 490, 490, 493, 499, 499, 509, 511, 512, 512, 516, 516, 526, 537, 555, 562, 562, 569, 569, 578, 593, 593, 595, 605, 605, 631], "ζ = 1/4*": [-123, -109, 51, 53, 69, 83, 87, 90, 91, 98, 107, 118, 123, 129, 130, 132, 135, 141, 145, 149, 154, 156, 174, 174, 174, 190, 196, 208, 212, 238, 239, 243, 252, 256, 261, 265, 284, 290, 304, 305, 308, 308, 318, 324, 336, 372, 392, 402, 437, 439, 447, 457, 466, 477, 479, 484, 485, 487, 495, 496, 499, 501, 510, 516, 517, 518, 519, 524, 534, 540, 553, 563, 570, 573, 579, 588, 591, 598, 602, 606, 635], "ζ = 1/2": [-281, 66, 66, 81, 81, 92, 99, 99, 103, 103, 109, 120, 123, 123, 133, 133, 143, 144, 152, 153, 153, 170, 175, 187, 187, 191, 195, 195, 208, 208, 236, 236, 239, 252, 252, 268, 272, 286, 297, 297, 318, 318, 323, 323, 336, 387, 414, 414, 442, 442, 457, 474, 474, 481, 486, 488, 488, 500, 500, 500, 500, 501, 504, 504, 511, 516, 520, 528, 528, 530, 530, 549, 567, 567, 574, 574, 591, 598, 601, 601, 635]}}, "density_of_states": {"bin_width_cm-1": 40, "percent_of_modes": [0, 4, 9, 11, 7, 4, 8, 6, 4, 1, 3, 8, 13, 6, 8, 4], "percent_imaginary": 1.9}, "mean_frequency_cm-1": null, "zero_point_energy_meV_per_atom": null, "vibrational_entropy_J_per_K_mol_atoms": null, "isochoric_heat_capacity_J_per_K_mol_atoms": null}, "structure": {"cell": {"a": 8.824, "c": 4.921}, "sites": [["Bi", "3e", 0.3731, 0, 0], ["Bi", "3f", 0.7072, 0, 0.5], ["Co", "1a", 0, 0, 0], ["Co", "2d", "1/3", "2/3", 0.4937], ["O", "6g", 0.0863, 0.2018, 0.2187], ["O", "6g", 0.1329, 0.5973, 0.2754], ["O", "6g", 0.2268, 0.4612, 0.7127]], "relaxed_in": "r²SCAN+U (U = 2.3 eV on Co)", "starting_structure": "a calculated one from the Materials Project"}, "ground_state": {"method": "r²SCAN+U", "program": "our DFT code", "energy_above_hull_meV_per_atom": 44, "magnetic_order": "none"}, "notes_on_the_results": {"notes": ["The imaginary modes weren't calculated again with more k-points, although too few can make one where the bands are steep.", "There are imaginary modes at 4 of the 4 wavevectors that were calculated. The lowest calculated mode is 281i cm⁻¹ at A. It has 87% of its kinetic energy on O and 10% on Co. O moves furthest. So the crystal, as calculated, would distort at 0 K.", "The sums over the modes don't count as values, since they need every mode to be real. With every imaginary mode, which is 1.9% of all, taken as a real one of the same size, the sums over the zone give a mean frequency of 331 cm⁻¹, a zero-point energy of 61.5 meV per atom, and at 298 K an entropy of 21.3 and a heat capacity of 19.6 J/(K·mol of atoms). The lowest gap in the spectrum runs from 340 to 361 cm⁻¹.", "It's calculated as a metal, without LO–TO splitting, so if the real crystal has a gap, the top of each band of modes may be too low.", "The remaining notes are on the crystal's structure and ground state.", "The crystal comes out as a metal with its U, which suits insulators: a U favours moments, and an order of charges or orbitals that would open a gap can be missed."]}, "run_times": {"this_property": ["Our DFT code, r²SCAN+U single point, 128 runs: from 21 s (27 atoms, 144 k-points) to 4.1 min (54 atoms, 72 k-points) on 16 vCPUs, summing to 3.6 h.", "phonopy, phonon spectrum and thermal properties from given force constants (27 atoms): 2 s on 4 vCPUs (AMD EPYC).", "phonopy, phonon density of states from given force constants (27 atoms): 2 s on 4 vCPUs (AMD EPYC).", "phonopy, phonon dispersion from given force constants (27 atoms): 2 s on 4 vCPUs (AMD EPYC).", "Together these used 58 vCPU-hours."]}}